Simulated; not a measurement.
{"formula": "C5H12AlN", "space_group": "P2_1/c", "property": "orbital make-up of the electronic states", "method": {"name": "r²SCAN+rVV10, with Löwdin's projections of the states", "program": "our DFT code", "known_error": "In our tests on 61 crystals, our DFT code and VASP agreed within 0.05 eV on a centre and 1 point on a share nine times in ten, but another choice of orbitals often changes a share by 10 to 60% of itself, and typically moves a centre by 0.1 eV, or by 0.3 for an early metal's d and 0.7 for a metal's p."}, "notes": ["Our DFT code projects the states on free atoms' orbitals, made orthogonal by Löwdin's method, and our own script averages over energy, so counts and shares are approximate.", "A shell's centre is the mean energy of the middle 80% of its filled states, over all its element's atoms, and its marks are the means around their 10% and 90% points. Its count includes its share of the bonds, so a formally empty shell has one too.", "What a shell has below the lowest energy that is counted, as in the 2s bands of N, O and F, is left out, so its count can be short.", "Energies are from the valence-band top, and states are counted down to −12 eV. A shell may have gaps between its marks, so its centre is a mean and needn't be a level. Weight in a distant band can pull a mark far out, and the centre too.", "The shares of the highest filled and the lowest empty state are means over any states that are degenerate with them. Those within 0.3 eV can differ, since a flatter band nearby can outweigh that state.", "The rest of the states lies in shells that aren't named, such as most elements' outer s, or in no orbital, as between the atoms.", "The remaining notes are on the crystal's structure and ground state.", "In a crystal of molecules, the gap in r²SCAN+rVV10 was typically 35 to 45% narrower than by G₀W₀ in our tests."], "structure": {"cell": {"a": 8.655, "b": 5.939, "c": 12.66, "beta": 92.84}, "sites": [["N", "4e", 0.1024, 0.0231, 0.4206], ["H", "4e", 0.0611, 0.6979, 0.3586], ["H", "4e", 0.0935, 0.5936, 0.7624], ["H", "4e", 0.1576, 0.2065, 0.8201], ["H", "4e", 0.1714, 0.1441, 0.9571], ["H", "4e", 0.1537, 0.656, 0.5746], ["H", "4e", 0.2142, 0.0947, 0.6397], ["H", "4e", 0.3181, 0.6534, 0.2812], ["H", "4e", 0.338, 0.7093, 0.418], ["H", "4e", 0.3719, 0.0515, 0.2399], ["H", "4e", 0.4064, 0.1233, 0.4795], ["H", "4e", 0.4315, 0.1712, 0.8816], ["H", "4e", 0.4768, 0.0543, 0.6757], ["Al", "4e", 0.1182, 0.5803, 0.0668], ["C", "4e", 0.1319, 0.6551, 0.8414], ["C", "4e", 0.1954, 0.2274, 0.3983], ["C", "4e", 0.3022, 0.717, 0.841], ["C", "4e", 0.3677, 0.1755, 0.3993], ["C", "4e", 0.4004, -0.0102, 0.3202]], "relaxed_in": "r²SCAN+rVV10", "starting_structure": "a measured one from the Crystallography Open Database"}, "values": {"filled_shells": {"N 2p": {"electrons_per_atom": 4.0, "centre_eV": -3.8, "lower_mark_eV": -8.6, "upper_mark_eV": -0.4}, "H 1s": {"electrons_per_atom": 0.8, "centre_eV": -3.83, "lower_mark_eV": -9.2, "upper_mark_eV": -0.9}, "Al 3p": {"electrons_per_atom": 1.3, "centre_eV": -1.67, "lower_mark_eV": -5.5, "upper_mark_eV": -0.5}, "C 2p": {"electrons_per_atom": 3.1, "centre_eV": -4.39, "lower_mark_eV": -8.5, "upper_mark_eV": -1.7}}, "shares_within_0.3_eV_of_the_valence_band_top_percent": {"N 2p": 43, "H 1s": 28, "C 2p": 18, "Al 3p": 10, "the rest": 2}, "shares_within_0.3_eV_of_the_conduction_band_bottom_percent": {"Al 3p": 43, "H 1s": 15, "C 2p": 8, "N 2p": 2, "the rest": 31}, "shares_of_the_highest_filled_state_percent": {"N 2p": 42, "H 1s": 29, "C 2p": 19, "Al 3p": 9, "the rest": 2}, "shares_of_the_lowest_empty_state_percent": {"Al 3p": 38, "H 1s": 20, "C 2p": 10, "the rest": 32}}, "ground_state": {"method": "r²SCAN+rVV10", "program": "our DFT code", "energy_above_hull_meV_per_atom": 210, "magnetic_order": "none"}, "notes_on_the_results": {"notes": ["The remaining notes are on the crystal's structure and ground state.", "Its volume ends 6% smaller than in the measured structure from which it began. The calculation leaves out thermal and zero-point expansion."]}, "run_times": {"this_property": ["Our DFT code, r²SCAN+rVV10 single point with density of states (76 atoms, 45 k-points, 350-point k-mesh for the density of states): 85 s on 16 vCPUs (AMD EPYC)."]}}